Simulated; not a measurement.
{"formula": "K2Mg3H8", "space_group": "C2/m", "property": "spin–orbit splittings at the band edges", "method": {"name": "r²SCAN with spin–orbit coupling", "program": "dft", "known_error": "In our tests on 11 semiconductors with no atom heavier than tellurium, r²SCAN's split-off energies were typically 5% under the measured ones (in Carrier and Wei, arXiv:cond-mat/0403409), while its gaps are usually too narrow, and its spin splittings have had only one test against measurement (Sakano et al., arXiv:1205.3005)."}, "notes": ["The bands, and so the gap, were made self-consistent with spin–orbit coupling, with no atom moved.", "The crystal has an inversion, which with time reversal keeps every level twofold, so no band's spins are split.", "Coordinates of k are in the reciprocal axes of the conventional cell.", "The remaining notes are on the crystal's structure and ground state.", "The gap in r²SCAN is typically 20 to 30% too narrow, by our tests."], "values": {"r²SCAN_gap_without_the_coupling_eV": 3.85, "r²SCAN_gap_with_the_coupling_eV": 3.85, "valence_top_at": "near k = (1.03, 0, −0.35)", "conduction_bottom_at": "Γ", "valence_spin_splitting_meV": 0, "valence_spin_splitting_coefficient_α_eV_Å": 0, "conduction_spin_splitting_meV": 0, "conduction_spin_splitting_coefficient_α_eV_Å": 0}, "structure": {"cell": {"a": 12.37, "b": 6.227, "c": 5.202, "beta": 110.1}, "sites": [["K", "4i", 0.2804, 0, 0.8356], ["Mg", "2a", 0, 0, 0], ["Mg", "4h", 0, 0.2593, 0.5], ["H", "4i", 0.0876, 0, 0.4069], ["H", "4i", 0.3996, 0, 0.5153], ["H", "8j", 0.0871, 0.2112, 0.8808]], "relaxed_in": "r²SCAN", "starting_structure": "a calculated one from the Alexandria database"}, "ground_state": {"method": "r²SCAN", "program": "dft", "energy_above_hull_meV_per_atom": 34, "magnetic_order": "none"}, "notes_on_the_results": {"notes": ["Without the coupling, neither edge is a threefold level that lies clear of the other bands, so no split-off energy is given."]}, "run_times": {"this_property": ["r²SCAN+SOC single point with band energies (13 atoms, 48 k-points, with a search for the band edges over many further k-points): 9 s on 16 vCPUs (Intel Xeon)."]}}